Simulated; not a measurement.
{"what": "The passage of one Sc atom through graphene with a divacancy whose 4 rim atoms are replaced by N and O in turn.", "series": ["Metals through graphene with a divacancy whose 4 rim atoms are replaced by N and O in turn (the metal changes)", "Sc through openings in graphene (the opening changes)"], "method": "Plane-wave PAW DFT in our DFT code, with a smooth cutoff about 540 eV, Gaussian smearing of 0.05 eV, a dipole correction and a search for lower electronic states at each minimum and top. Structures, and every value that names no other method, are from r²SCAN+rVV10 on a shifted 2×2 k-mesh, at its own lattice constant. The values of HSE06+rVV10, rev-vdW-DF2, RPBE are single points at those structures, and not their own minima or saddles. HSE06's rVV10 has our DFT code's own fitted damping. RPBE has no dispersion. Each value under energies includes the change that r²SCAN+rVV10 gave on a shifted 4×4 k-mesh. The periodic cell is neutral, with one guest, and the sheet free-standing, with no substrate, metal film or field. Energies are static, with no zero-point or thermal terms, and with collinear spin and no spin–orbit coupling.", "search": "The learned potential PET-MAD-S 1.6 proposed the structures: it dropped the atom on up to ten spots of each face (or of one, where they're alike) and put it at 16 random places in the sheet, all within 2.5 Å of the defect's middle, and relaxed 1 way through, of which 1 had its minima relaxed in DFT. The minima and tops given here were then relaxed in r²SCAN+rVV10, with every atom free and the cell fixed, the tops by a climbing elastic band. The atom was also dropped into the widest channel in r²SCAN+rVV10 itself. The path is the lowest over all those hops, which may be joined through copies by symmetry. Hops that looked far lower than the highest weren't climbed. No path was tried on which the atom stays behind in place of one of the sheet's, so a lower route may exist.", "lab_check": "The barriers are unchecked, as we found no measured one for a metal's passage through a known opening. Against related measurements, mostly on supported sheets or bulk crystals, r²SCAN+rVV10 missed two of our marks. Taking a top under the free atom's energy plus 0.3 eV as passable, it gave 4 of 5 reported outcomes (3 of them inferred with DFT's help), but not the only one that was blocked, Au at bilayer silica. For K on graphene it gave a binding 46% (0.46 eV) stronger, and a height just over 7% lower, than those on graphite, against marks of 25% and 7%. It met our marks on 6 bond lengths in graphene's holes (1.2% off on average; 4 are EXAFS fits of N-doped carbon powders) and on adatoms' sites and magnetism (5 of 6 right, but not Co's site).", "known_errors": "The search can miss a lower path or minimum. A second one, with other random starts and twice the effort, moved 5 of 58 random cases' barriers by over 0.1 eV: one down by 0.4 eV (53%), and four up by 8 to 14%. Another learned potential led DFT to a barrier over 0.1 eV lower in 2 of 27 (by 4 to 5%), and to such a deeper minimum in 1 of 28 (by 7% of its binding). Cells about twice as large moved 10 barriers by 0.05 eV on average (1.5% of their mean, but 45% of the smallest), and their binding energies by up to 7%, though the cases that depend most on the k-mesh weren't among them. In 4 cases VASP, on the same structures, differed by up to 0.02 eV in the barrier (at most 8%) and up to 0.13 eV in the binding energy (29% of that one).", "definitions": "A minimum counts if the guest has pulled none of the sheet's atoms from its place and lies within 3.3 Å of the defect's axis, or else only where no other was found. A landing is the lowest such one that an atom dropped from that side relaxed into, which can lie within the sheet, or at which the proposed paths stopped at over 0.5 Å from the middle on that side, if the way from there has the same top. A barrier is the path's top over that landing, so it leaves out the energy to get away again afterwards. The binding energy is the free atom's and the empty sheet's, less that of the deepest minimum that counts, which needn't lie on the path. A height is over the sheet's middle plane, as that lies about the atom. The solid metal is hcp Sc.", "empty_sheet": {"cell": "C66O2N2", "unstrained_lattice_constant_A": 2.455, "faces_are_alike": true, "widest_straight_channel_radius_to_the_nuclei_A": 1.89, "buckling_A": 0.01, "cell_moment_muB": {"r²SCAN+rVV10": 0.0, "HSE06+rVV10": 0.0, "rev-vdW-DF2": 0.0, "RPBE": 0.0}, "work_function_of_the_upper_face_eV": 4.34, "about": "This is the lowest form that was found from starts near the plain cut. One whose atoms have hopped to other sites could be lower.", "largest_move_as_the_opening_relaxed_A": 0.11}, "free_atom_moment_muB": {"r²SCAN+rVV10": 1.0, "HSE06+rVV10": 1.0, "rev-vdW-DF2": 1.0, "RPBE": 1.0}, "outcome": "In r²SCAN+rVV10 the opening holds the atom 3.9 eV more tightly than the perfect sheet does, so getting away costs more than passing.", "energies": {"barrier_from_above_eV": {"r²SCAN+rVV10": 0.71, "HSE06+rVV10": 0.71, "rev-vdW-DF2": 0.65, "RPBE": 0.73}, "binding_energy_eV": {"r²SCAN+rVV10": 5.42, "HSE06+rVV10": 5.13, "rev-vdW-DF2": 5.14, "RPBE": 4.18}, "top_over_the_free_atom_eV": {"r²SCAN+rVV10": -4.71, "HSE06+rVV10": -4.42, "rev-vdW-DF2": -4.49, "RPBE": -3.45}, "deepest_minimum_over_the_solid_metal_eV": {"r²SCAN+rVV10": -1.22}, "top_over_the_solid_metal_eV": {"r²SCAN+rVV10": -0.52}, "deepest_minimum_over_an_adatom_on_the_perfect_sheet_eV": {"r²SCAN+rVV10": -3.86, "HSE06+rVV10": -3.93, "rev-vdW-DF2": -3.59, "RPBE": -3.32}, "top_over_an_adatom_on_the_perfect_sheet_eV": {"r²SCAN+rVV10": -3.16, "HSE06+rVV10": -3.22, "rev-vdW-DF2": -2.94, "RPBE": -2.59}}, "agreement": {"barrier_from_above": "The 4 functionals span 0.08 eV (11% of r²SCAN+rVV10's value), and agree on the sign.", "binding_energy": "The 4 functionals span 1.24 eV (23% of r²SCAN+rVV10's value), and agree on the sign.", "top_over_the_free_atom": "The 4 functionals span 1.26 eV (27% of r²SCAN+rVV10's value), and agree on the sign."}, "rates": {"about": "log₁₀ of the passages a second of an atom at the upper landing, by Arrhenius's law with an assumed, and not calculated, attempt frequency of 10¹³ per second. It leaves out getting away on the far side, and the atom's leaving by easier ways.", "at_100_C": {"r²SCAN+rVV10": 3.4, "HSE06+rVV10": 3.4, "rev-vdW-DF2": 4.2, "RPBE": 3.1, "spread_in_decades": 1.1}, "at_400_C": {"r²SCAN+rVV10": 7.7, "HSE06+rVV10": 7.7, "rev-vdW-DF2": 8.1, "RPBE": 7.5, "spread_in_decades": 0.6}}, "landing_from_above": {"height_A": 0.92, "nearest_neighbours_A": {"N": [2.08, 2.08], "O": [2.1, 2.1]}, "guest_hirshfeld_moment_muB": 0.8, "guest_bader_charge_e": 1.51, "largest_move_of_a_sheet_atom_A": 0.27, "cell_moment_muB": {"r²SCAN+rVV10": 1.0, "HSE06+rVV10": 1.0, "rev-vdW-DF2": 0.97, "RPBE": 0.99}, "work_function_of_the_upper_face_eV": 3.67}, "top_of_the_path": {"height_A": 0.07, "nearest_neighbours_A": {"N": [2.0, 2.03], "O": [2.03, 2.08], "C": [2.53, 2.55]}, "guest_hirshfeld_moment_muB": 0.65, "guest_bader_charge_e": 1.63, "largest_move_of_a_sheet_atom_A": 0.74, "cell_moment_muB": {"r²SCAN+rVV10": 1.0, "HSE06+rVV10": 1.0, "rev-vdW-DF2": 0.94, "RPBE": 0.95}, "about_the_moments": "On the finer k-mesh r²SCAN+rVV10 gives the cell 0.63 μB, so these moments, and the splitting of any levels, come partly from the coarser one.", "work_function_of_the_upper_face_eV": 3.6, "energy_of_bending_the_sheet_alone_eV": 1.26}, "path": {"about": "From above to below, in r²SCAN+rVV10, without the finer mesh. Energies count from the landing from above, and the images' include the smearing's entropy.", "steps": [{"minimum_eV": 0.0, "height_A": 0.92, "nearest_neighbours_A": {"N": [2.08, 2.08], "O": [2.1, 2.1]}}, {"hop": "climbed", "top_eV": 0.74, "images_height_A": [0.92, 0.85, 0.07, -0.8, -0.92], "images_eV": [0.0, 0.01, 0.74, 0.03, 0.0], "images_cell_moment_muB": [1.0, 1.0, 1.0, 1.0, 1.0]}, {"minimum_eV": 0.0, "height_A": -0.92, "nearest_neighbours_A": {"N": [2.08, 2.08], "O": [2.1, 2.1]}}], "crosses_this_far_from_the_axis_A": 0.1}, "structures": {"about": "Cartesian positions in Å, from r²SCAN+rVV10, of the guest and of 24 of the sheet's atoms about its way.", "cell": [[14.728, 0.0, 0.0], [-7.364, 12.755, 0.0], [0.0, 0.0, 14.0]], "empty": ["C -1.78 2.49 0.00", "O -0.57 1.84 0.00", "C -1.82 3.90 0.00", "C 1.82 -3.90 0.00", "O 0.57 -1.84 0.00", "C 1.78 -2.49 0.00", "N 1.84 0.41 0.00", "C 2.99 -0.27 0.00", "C 0.62 2.51 0.00", "C 1.84 1.75 0.00", "C -0.61 4.62 0.00", "C 0.63 3.90 0.00", "C 2.97 -1.73 0.00", "C 4.28 0.38 0.00", "C 3.06 2.50 0.00", "C 4.29 1.79 0.00", "C -4.28 -0.38 0.00", "C -3.06 -2.50 0.00", "C -2.99 0.27 0.00", "N -1.84 -0.41 0.00", "C -2.97 1.73 0.00", "C -0.63 -3.90 0.00", "C -1.84 -1.75 0.00", "C -0.62 -2.51 0.00"], "landing_from_above": ["Sc -0.01 -0.01 1.03", "C -1.82 2.52 0.10", "O -0.57 1.87 0.27", "C -1.82 3.90 0.05", "C 1.82 -3.90 0.04", "O 0.57 -1.87 0.25", "C 1.82 -2.52 0.10", "N 1.85 0.43 0.19", "C 3.02 -0.29 0.10", "C 0.67 2.55 0.08", "C 1.85 1.80 0.07", "C -0.60 4.64 0.03", "C 0.63 3.94 0.01", "C 3.00 -1.73 0.08", "C 4.27 0.37 0.02", "C 3.08 2.51 -0.01", "C 4.30 1.79 -0.01", "C -4.27 -0.37 0.00", "C -3.08 -2.51 -0.03", "C -3.02 0.29 0.08", "N -1.85 -0.43 0.16", "C -2.99 1.73 0.08", "C -0.63 -3.94 0.00", "C -1.85 -1.80 0.05", "C -0.67 -2.55 0.06"], "top_of_the_path": ["Sc -0.01 0.10 0.16", "C -1.84 2.53 0.24", "O -0.62 1.95 0.73", "C -1.84 3.91 0.18", "C 1.82 -3.90 -0.12", "O 0.58 -1.85 -0.28", "C 1.83 -2.51 -0.10", "N 1.95 0.41 0.43", "C 3.08 -0.31 0.20", "C 0.66 2.55 0.40", "C 1.87 1.79 0.35", "C -0.60 4.63 0.22", "C 0.63 3.93 0.25", "C 3.01 -1.74 0.05", "C 4.31 0.36 0.12", "C 3.09 2.51 0.18", "C 4.31 1.79 0.12", "C -4.29 -0.37 -0.11", "C -3.09 -2.52 -0.20", "C -3.06 0.30 -0.12", "N -1.91 -0.42 -0.32", "C -3.00 1.73 0.05", "C -0.63 -3.93 -0.22", "C -1.87 -1.80 -0.28", "C -0.67 -2.55 -0.27"]}, "run_times": ["relaxation with r²SCAN+rVV10 in our DFT code (2 atoms): 4 s on 8 vCPUs (AMD EPYC).", "starting structures, relaxed by the learned potential PET-MAD-S 1.6 (70 atoms): 54 s on 4 vCPUs (AMD EPYC).", "r²SCAN+rVV10 relaxations in our DFT code, with searches for lower electronic states, 7 runs (70 to 71 atoms): 152 to 470 s each on 16 vCPUs (AMD EPYC, Intel Xeon).", "a search for resting places and paths, by the learned potential PET-MAD-S 1.6 (71 atoms): 168 s on 8 vCPUs (AMD EPYC).", "r²SCAN+rVV10 climbing elastic band in our DFT code, with a search for lower electronic states at its top (71 atoms): 774 s on 16 vCPUs (AMD EPYC).", "single points in our DFT code, with searches for lower electronic states, by r²SCAN+rVV10, rev-vdW-DF2, RPBE, 4 runs (1 to 71 atoms): 47 to 356 s each on 16 vCPUs (AMD EPYC).", "HSE06+rVV10 single point in our DFT code, started from r²SCAN+rVV10's, with searches for lower electronic states, 2 runs (71 atoms): 28 to 29 s each on one H100.", "single points in our DFT code, with searches for lower electronic states, by r²SCAN+rVV10 (70 atoms): 268 s on 16 vCPUs (AMD EPYC 9755).", "HSE06+rVV10 single point in our DFT code, started from r²SCAN+rVV10's, with searches for lower electronic states, 2 runs (1 to 70 atoms): 16 to 43 s each on one H200.", "r²SCAN+rVV10 relaxation of the solid metal in our DFT code (2 atoms): 23 s on 8 vCPUs (AMD EPYC)."]}